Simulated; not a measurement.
{"fragment": "CH3NHC", "formula": "C2H4N", "face": "CoSi₂(110)", "about": "Part of a network of reactions for the thermal atomic layer deposition of CoSi2 on itself. The slab was cut from the crystal at rev-vdW-DF2's lattice (a = 5.349 Å), and is 7.6 Å thick, with its lowest 60% of atoms held and Co and Si outermost. In rev-vdW-DF2 its surface energy is 16% above that of the lowest face that was tried, (111), at chemical potentials midway between those of the film's equilibria with its two neighbouring solids. In rev-vdW-DF2's tests of this slab with Cl, CO and an adatom, a finer k-mesh than the energies' moved an energy of adsorption by up to 0.03 eV (1.8%), a wider cell (where the site was the same) by 0.02 eV (1.3%), and more held layers by 0.03 eV (1.8%), where the percentages are of those energies' mean size.", "method": "Plane-wave PAW DFT. rev-vdW-DF2 made the structures and vibrations, from starts that learned potentials proposed, and r²SCAN+rVV10, optB88-vdW and RPBE are single points on those structures. optB88-vdW is close kin to rev-vdW-DF2, so their agreement shows little, and RPBE has no dispersion, so it binds large fragments too weakly. A star marks what is adsorbed. Each fragment is alone in its cell on a clean face, where a film that grows is crowded and rough. Energies are electronic, with no zero-point energy unless they say so. The slab is Co30Si60, with its lowest 54 atoms held, in a cell of 1.21 nm² by 25 Å, with a dipole correction. Its k-mesh is 2×2 shifted for structures and 3×3 shifted for energies, which are extrapolated from a Gaussian smearing of 0.2 eV. Each energy had a search for lower electronic states. rev-vdW-DF2's also tested for a magnet, and the other methods have spin only where it found one. Free molecules and solids were relaxed in rev-vdW-DF2 too, in cells and meshes of their own, and each method has one cutoff for them and the slab. Atoms count as bonded within 1.22 times the sum of their covalent radii plus 0.1 Å, and hollows of different stacking aren't told apart. Wavenumbers are with the slab held still, so by the reduced mass the stretch of a bond to one of its atoms is too low, by up to about half where that atom is much the lighter.", "search": "The learned potential PET-MAD relaxed 112 starts, which were made by docking it at random sites. It then tried 64 changes to the lowest. Another learned potential relaxed 144 more starts. DFT relaxed 5 of the proposed structures.", "known_errors": ["Against 9 binding energies of H, O and small molecules on Ru, Rh and Ir, derived from measurements, the mean absolute error was 0.33 eV (29% of the mean size) in rev-vdW-DF2, 0.49 (43%) in r²SCAN+rVV10, 0.33 (29%) in optB88-vdW and 0.29 (25%) in RPBE. In rev-vdW-DF2, all of them were too strong. RPBE's error is mostly that of NH₃ and two alkanes, which it binds too weakly or not at all. In rev-vdW-DF2, 7 differences between them of over 0.2 eV (0.61 on average) were 25% off, and 100% had the right sign. So rev-vdW-DF2 missed our pass mark (0.2 eV and 25%, with differences under 50% off and 85% right in sign). Trends between faces are barely tested. No measured case had a halogen, a precursor or a large ligand, or was on Mo or a compound.", "A random 75 early fragments were searched again, about three times as hard and from another seed. In rev-vdW-DF2 that found a state over 0.1 eV lower (3% of a mean formation energy) in 6 of them, by at most 0.8 eV. The larger ones among them had had about 50 to 65 starts on PET-MAD, where later ones have 112."], "formation_energy_eV": {"reaction": "2 CH4(g) + NH3(g) → CH3NHC* + 3.5 H2(g)", "rev-vdW-DF2": 2.16, "r²SCAN+rVV10": 2.39, "optB88-vdW": 2.12, "RPBE": 3.01, "range": "0.89 eV, 37% of their mean size (0.27 eV without RPBE)", "signs": "agree"}, "in_rev-vdW-DF2": {"bonded": "C to 1 Co and 1 Si", "bonds_to_the_slab_Å": {"C1–Co(s)": [1.84], "C1–Si(s)": [1.87]}, "own_bonds_Å": {"C1–N2": 1.31, "N2–H3": 1.02, "N2–C4": 1.46, "C4–H5": 1.1, "C4–H6": 1.1, "C4–H7": 1.1}, "bader_charge_e": -0.59, "bader_charges_e": {"C1": -0.28, "N2": -1.14, "H3": 0.39, "C4": 0.32, "H5": 0.04, "H6": 0.03, "H7": 0.05}, "work_function_eV": {"clean": 5.09, "with_it": 4.19}, "d_band_centre_of_the_bonded_atoms_when_clean_eV": -1.17, "largest_move_of_a_slab_atom_Å": 0.18, "wavenumbers_cm-1": "50 87 111 185 278 393 422 597 662 979 1090 1127 1365 1403 1425 1438 1529 2938 3013 3050 3381", "poses_and_their_eV_above_it_on_the_structures_mesh": [["C to 1 Co and 1 Si", 0.0], ["C to 1 Co and 1 Si", 0.02], ["C to 2 Si", 0.04], ["C to 2 Co and 2 Si; N to 1 Co", 0.41]], "structure_Å": "C1 0.00 0.00 1.33; N2 -0.47 0.00 2.55; H3 -0.89 -0.85 2.93; C4 -0.55 1.18 3.41; H5 -1.52 1.69 3.28; H6 -0.43 0.88 4.46; H7 0.26 1.88 3.12; Co(s) 0.78 1.13 0.10; Si(s) 0.26 -1.31 0.03"}, "run_times": ["a search for a fragment's poses with the learned potential PET-MAD (97 atoms): 509 s on 16 vCPUs (Intel Xeon).", "relaxations with a learned potential, and not DFT (97 atoms): 29 s on one shared H100.", "rev-vdW-DF2 relaxation of a slab, 6 runs (90 to 97 atoms): 25 to 311 s each on 16 vCPUs (AMD EPYC, Intel Xeon).", "rev-vdW-DF2 single point on a slab, with a search for lower electronic states, 4 runs (90 to 97 atoms): 59 to 929 s each on 16 vCPUs (AMD EPYC, Intel Xeon).", "r²SCAN+rVV10 single point on a slab, with a search for lower electronic states, 2 runs (90 to 97 atoms): 132 to 459 s each on 16 vCPUs (AMD EPYC, Intel Xeon).", "optB88-vdW single point on a slab, with a search for lower electronic states, 2 runs (90 to 97 atoms): 61 to 154 s each on 16 vCPUs (Intel Xeon).", "RPBE single point on a slab, with a search for lower electronic states, 2 runs (90 to 97 atoms): 38 to 69 s each on 16 vCPUs (AMD EPYC, Intel Xeon).", "rev-vdW-DF2 force constants of an adsorbate by finite differences in the DFT code, 2 runs (97 atoms): 523 to 895 s each on 16 vCPUs (Intel Xeon)."]}